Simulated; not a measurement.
{"formula": "K2PdF4", "space_group": "C2/m", "property": "electronic permittivity and Born charges", "method": {"name": "HSE06 perturbation theory, with the ions held, on the structure from r²SCAN", "program": "dft", "known_error": "In our tests of HSE06 on 19 crystals without moments, the electronic permittivity was typically 2% from the measured one, and at worst 35% too low."}, "notes": ["The indices and the reflectance, at normal incidence, hold well below the gap and above the vibrations, and the polarisability is by Clausius and Mossotti's relation. A single permittivity is a mean over directions, and the single index and the reflectance follow from the mean electronic permittivity. The principal indices are listed lowest first, and the birefringence is their spread.", "Tensors have x along a and y in the plane of a and b, and a Born tensor is that of the atom at its site's listed position, with a row for each direction of the field.", "The structure's stability wasn't tested in HSE06.", "The remaining notes are on the crystal's structure and ground state.", "In our tests on compounds of Rh, Ir, Pd, Pt or Au with oxygen or a halogen, the gap in r²SCAN was typically 30 to 50% narrower than HSE06's, which may itself be too wide."], "values": {"electronic_permittivity": 2.18, "refractive_index": 1.48, "principal_refractive_indices": [1.418, 1.498, 1.513], "birefringence": 0.095, "reflectance_below_the_gap": 0.037, "electronic_polarisability_Å3_per_formula_unit": 8.09, "electronic_permittivity_tensor": [[2.14, 0, 0.12], [0, 2.29, 0], [0.12, 0, 2.11]], "born_charges_e": [{"site": "K", "mean": 1.22, "tensor": [[1.23, 0, 0.02], [0, 1.24, 0], [0, 0, 1.18]]}, {"site": "Pd", "mean": 1.56, "tensor": [[1.17, 0, 0.9], [0, 2.26, 0], [0.92, 0, 1.24]]}, {"site": "F", "mean": -1.0, "tensor": [[-0.91, -0.31, -0.23], [-0.34, -1.19, -0.34], [-0.23, -0.32, -0.9]]}]}, "structure": {"cell": {"a": 9.47, "b": 5.909, "c": 4.292, "beta": 91.38}, "sites": [["K", "4i", 0.3484, 0, 0.2787], ["Pd", "2a", 0, 0, 0], ["F", "8j", 0.1078, 0.2394, 0.2209]], "relaxed_in": "r²SCAN", "starting_structure": "a calculated one from the Materials Project"}, "ground_state": {"method": "r²SCAN", "program": "dft", "energy_above_hull_meV_per_atom": 0, "magnetic_order": "none"}, "run_times": {"this_property": ["HSE06 single point (7 atoms, 32 k-points): 7 s on 16 vCPUs (AMD EPYC).", "HSE06 DFPT permittivity and Born charges with their ground state (7 atoms, 32 k-points, further k-points of its own for the field's response): 25 s on 16 vCPUs (AMD EPYC).", "Together these used 8.5 vCPU-minutes."]}}